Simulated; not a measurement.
{"material": "Pm-3m RuAl(111) on C2/m NbTe₂(20-1)", "family": "joints between two conductors", "design": {"substrate": "NbTe2", "film": "RuAl", "fit": 1}, "method": "One abrupt interface between two stoichiometric slabs in vacuum, at 0 K, with the film strained to the substrate. Indices are on the axes of each space group's standard setting. Each crystal was relaxed beforehand in r²SCAN+rVV10 in VASP. The learned potential PET-MAD ranked its faces and endings, and with D3 chose the arrangement, and but for magnetic metals and some other magnets set the film's thinning and inner displacements and each slab's far face, which DFT holds as they are. r²SCAN+rVV10 in our DFT code (PAW, 480 eV, dipole correction) relaxed up to 6 Å on each side of the interface, and the same atoms of each slab alone, for up to three pairs of endings. The values are those of the pair with the highest work of separation less the cost of its two cuts, which is the potential's less what the bare slabs gain in DFT.", "check_against_measurements": {"summary": "The works were compared with published values for 30 pairs. The 6 pairs of solid elements, whose values rest on estimated surface energies, were 0.27 J/m² off (root mean square), but the 24 of a metal on a carbide, nitride or boride, mostly measured as liquid drops and then raised by 28% (the median by which the solid metals' calculated surface energies exceed their liquids' measured surface tensions), were 1.3 J/m² too high on average, and their differences hardly beat predicting none (1.15 against 1.26 J/m²). The work functions of 41 faces, nearly all of elements, were 0.31 eV off, and 0.11 eV too low on average. Works between other compounds, and the distance, are unchecked. About a fifth of the library was added after this comparison: most of its magnets, ordered alloys and semimetals, every crystal of over 24 atoms, and those with Pr, Nd or a noble gas.", "properties": {"work of separation": {"bar": "missed, with an error in a change of 1.18 J/m², against a bar of 0.45 and 1.44 for predicting no change", "least_change_taken_as_resolved": "1.45 J/m²"}, "contact potential": {"bar": "missed, with an error in a change of 0.41 eV, against a bar of 0.30 and 0.82 for predicting no change", "least_change_taken_as_resolved": "0.45 eV"}}}, "warnings": ["Nothing tests how far the two crystals would react in time, or whether this interface could be grown. Other faces, endings or oxygen contents can give very different values."], "caution": "Some of these results are doubtful; see the notes after them.", "substrate": {"formula": "NbTe2", "space_group": "C2/m", "lattice_lengths_A": [14.805, 3.678, 9.427], "face": "(20-1)", "cells_in_the_ending": 1, "outer_planes_before_relaxing": "Te₂, Te at 0.6 Å, Nb₃ at 2.0 Å", "on_the_relaxed_bare_face": "each element's outermost atom lies at a depth of 0.0 Å for Te and 1.9 Å for Nb", "bare_work_function_eV": 5.04}, "film": {"formula": "RuAl", "space_group": "Pm-3m", "lattice_lengths_A": [2.979, 2.979, 2.979], "face": "(111)", "cells_in_the_ending": 1, "outer_planes_before_relaxing": "Ru, Al at 0.9 Å, Ru at 1.7 Å, Al at 2.6 Å", "on_the_relaxed_bare_face": "each element's outermost atom lies at a depth of 0.0 Å for Ru and 0.7 Å for Al", "note": "The lattice lengths are the unstrained crystal's, and the bare levels the strained film's.", "bare_work_function_eV": 4.59}, "fit": "7 cells of RuAl(111) on 3 of NbTe₂(20-1), with [12-3] along [010], in 107.4 Å² and 152 atoms; the film is strained by +0.9% and −1.0% in the plane and +0.3% along its normal", "values": {"work_of_separation_J_per_m2": 2.05, "shortest_distance_across_A": 2.52, "contact_potential_eV": -0.45}, "standard_errors": {}, "definitions": {"work_of_separation_J_per_m2": "The energy to part the interface into two relaxed slabs, with the film still strained.", "shortest_distance_across_A": "The shortest distance between an atom of the substrate and one of the film.", "contact_potential_eV": "The film's work function less the substrate's, on the bare faces that join."}, "search": ["the learned potential PET-MAD, with D3's dispersion, relaxed 32 placings of 2 pairs of endings, and has a work of separation of 2.22 J/m² for this one", "NbTe₂ ends, before relaxing and in one cell of its face, in Te₂, Te at 0.6 Å, Nb₃ at 2.0 Å", "RuAl ends, before relaxing and in one cell of its face, in Ru, Al at 0.9 Å, Ru at 1.7 Å, Al at 2.6 Å"], "other_endings": ["in the same DFT with RuAl ending in Al, Ru at 0.9 Å, Al at 1.7 Å, Ru at 2.6 Å, which ranks 0.67 J/m² behind: contact potential −0.38 eV and work of separation 1.39 J/m², with a bare work function of 4.66 eV for RuAl and Ru–Te nearest across (its joined cell's furthest atom, of Te, moved 0.45 Å)"], "bonding": "shortest distance across 2.52 Å (Ru–Te, the film's atom first); contacts within 1.17 times their covalent radii and 0.7 Å of both atoms' shortest: Ru–Te 16.8 per nm² at 2.52–3.19 Å, Al–Te 3.7 per nm² at 2.72–3.00 Å", "structure": {"cell_A": [[-11.035, 0.0, 0.0], [-5.517, -9.736, 0.0], [0.0, 0.0, 38.4]], "symbols": "Te Te Te Nb Nb Nb Te Te Te Te Te Te Nb Nb Nb Te Te Te Te Te Te Nb Nb Nb Te Te Te Te Te Te Nb Nb Nb Te Te Te Te Te Te Nb Nb Nb Te Te Te Te Te Te Nb Nb Nb Te Te Te Al Ru Al Ru Al Ru Al Ru Al Ru Al Ru Al Ru Al Ru Al Ru Al Ru Al Ru Al Ru Al Ru Al Ru Al Ru Al Ru Al Ru Al Ru Al Ru Al Ru Al Ru Al Ru Al Ru Al Ru Al Ru Al Ru Al Ru Al Ru Al Ru Al Ru Al Ru Al Ru Al Ru Al Ru Al Ru Al Ru Al Ru Al Ru Al Ru Al Ru Al Ru Al Ru Al Ru Al Ru Al Ru Al Ru Al Ru Al Ru Al Ru", "substrate_atoms": 54, "positions_from_the_learned_potential_A": [[-9.2, -1.14, 7.54], [-11.04, -4.24, 7.58], [-9.2, -7.59, 8.06], [-11.03, -0.47, 9.45], [-9.2, -3.24, 9.5], [-11.04, -6.01, 9.57], [-11.04, -8.62, 10.93], [-11.04, -2.27, 11.42], [-9.2, -5.33, 11.48], [-9.29, -7.82, 14.25], [-9.33, -0.9, 14.45], [-10.96, -4.39, 14.82], [-10.77, -6.92, 16.34], [-13.43, -9.39, 16.45], [-9.53, -2.67, 16.49], [-9.19, -5.18, 17.74], [-11.19, -8.8, 18.23], [-11.13, -2.01, 18.62], [-5.52, -1.14, 7.54], [-7.36, -4.24, 7.58], [-5.52, -7.59, 8.06], [-7.35, -0.47, 9.45], [-5.52, -3.24, 9.5], [-7.36, -6.01, 9.57], [-7.36, -8.62, 10.93], [-7.36, -2.27, 11.42], [-5.52, -5.33, 11.48], [-5.72, -7.68, 14.19], [-5.77, -0.92, 14.74], [-7.48, -4.2, 14.87], [-7.51, -6.85, 16.11], [-3.53, -0.11, 16.26], [-5.14, -3.15, 16.14], [-5.79, -5.32, 17.74], [-7.84, -8.44, 18.26], [-7.19, -1.99, 17.83], [-1.84, -1.14, 7.54], [-3.68, -4.24, 7.58], [-12.88, -7.59, 8.06], [-3.68, -0.47, 9.45], [-1.85, -3.24, 9.5], [-3.68, -6.01, 9.57], [-14.72, -8.62, 10.93], [-3.68, -2.27, 11.42], [-12.88, -5.33, 11.48], [-12.93, -7.51, 14.56], [-1.87, -1.09, 14.34], [-3.47, -4.4, 14.53], [-4.11, -6.75, 16.16], [-5.72, -9.68, 16.27], [-1.72, -2.9, 16.36], [-12.92, -5.58, 17.72], [-15.27, -8.39, 18.3], [-3.61, -2.39, 18.2], [-2.33, -1.57, 30.86], [-9.44, -6.66, 30.16], [-8.65, -8.98, 29.24], [-2.35, -1.56, 28.39], [-9.45, -6.66, 27.55], [-8.66, -8.98, 26.68], [-2.36, -1.56, 25.83], [-9.45, -6.65, 24.97], [-8.66, -8.99, 24.1], [-2.35, -1.58, 23.27], [-9.43, -6.64, 22.38], [-8.62, -8.97, 21.51], [-2.41, -1.48, 20.78], [-4.84, -1.03, 19.93], [-7.06, -7.13, 30.86], [-8.65, -2.49, 30.16], [-7.86, -4.81, 29.24], [-7.08, -7.12, 28.39], [-8.66, -2.49, 27.55], [-7.87, -4.8, 26.68], [-7.09, -7.12, 25.83], [-8.67, -2.49, 24.96], [-7.89, -4.8, 24.08], [-7.1, -7.15, 23.28], [-8.69, -2.49, 22.38], [-7.86, -4.79, 21.46], [-7.07, -7.07, 20.76], [-9.42, -6.8, 19.74], [-9.43, -0.18, 30.86], [-5.5, -5.27, 30.16], [-4.71, -7.59, 29.24], [-9.45, -0.17, 28.39], [-5.51, -5.27, 27.55], [-4.72, -7.59, 26.68], [-9.45, -0.17, 25.83], [-5.51, -5.27, 25.02], [-4.72, -7.59, 24.07], [-9.46, -0.16, 23.26], [-5.56, -5.31, 22.59], [-4.7, -7.54, 21.44], [-9.32, -0.2, 20.75], [-6.11, -9.46, 19.78], [-14.16, -5.74, 30.86], [-4.71, -1.1, 30.16], [-3.92, -3.42, 29.24], [-14.17, -5.73, 28.39], [-4.72, -1.1, 27.55], [-3.93, -3.41, 26.68], [-14.18, -5.73, 25.83], [-4.72, -1.1, 24.98], [-3.94, -3.41, 24.1], [-14.17, -5.71, 23.26], [-4.72, -1.07, 22.46], [-4.02, -3.44, 21.44], [-14.07, -5.79, 20.7], [-5.38, -5.03, 20.19], [-11.0, -8.52, 30.86], [-12.59, -3.88, 30.16], [-11.81, -6.2, 29.24], [-11.02, -8.52, 28.39], [-12.6, -3.88, 27.55], [-11.81, -6.2, 26.68], [-11.03, -8.51, 25.83], [-12.6, -3.87, 24.96], [-11.82, -6.18, 24.09], [-11.02, -8.49, 23.33], [-12.61, -3.87, 22.35], [-11.8, -6.18, 21.52], [-10.99, -8.47, 20.92], [-13.23, -7.99, 19.76], [-10.22, -4.35, 30.86], [-6.29, -9.44, 30.16], [-11.02, -2.03, 29.24], [-10.23, -4.34, 28.39], [-6.29, -9.44, 27.55], [-11.02, -2.02, 26.68], [-10.24, -4.34, 25.83], [-6.3, -9.45, 24.96], [-11.02, -2.03, 24.07], [-10.24, -4.33, 23.24], [-6.27, -9.44, 22.39], [-11.06, -2.05, 21.43], [-10.28, -4.44, 20.68], [-12.81, -3.77, 19.67], [-6.28, -2.96, 30.86], [-13.38, -8.05, 30.16], [-7.08, -0.63, 29.24], [-6.29, -2.95, 28.39], [-13.39, -8.05, 27.55], [-7.08, -0.63, 26.68], [-6.3, -2.95, 25.83], [-13.4, -8.04, 24.97], [-7.09, -0.63, 24.12], [-6.31, -2.94, 23.27], [-13.4, -8.03, 22.39], [-7.08, -0.59, 21.57], [-6.43, -2.82, 20.75], [-8.78, -2.59, 19.75]], "relaxed_positions_A": [[-9.2, -1.14, 7.54], [-11.04, -4.24, 7.58], [-9.2, -7.59, 8.06], [-11.03, -0.47, 9.45], [-9.2, -3.24, 9.5], [-11.04, -6.01, 9.57], [-11.04, -8.62, 10.93], [-11.04, -2.27, 11.42], [-9.2, -5.33, 11.48], [-9.3, -7.89, 14.23], [-9.36, -0.91, 14.44], [-10.96, -4.4, 14.78], [-10.78, -6.92, 16.28], [-13.46, -9.39, 16.44], [-9.56, -2.68, 16.47], [-9.22, -5.23, 17.72], [-11.21, -8.74, 18.24], [-11.11, -2.01, 18.66], [-5.52, -1.14, 7.54], [-7.36, -4.24, 7.58], [-5.52, -7.59, 8.06], [-7.35, -0.47, 9.45], [-5.52, -3.24, 9.5], [-7.36, -6.01, 9.57], [-7.36, -8.62, 10.93], [-7.36, -2.27, 11.42], [-5.52, -5.33, 11.48], [-5.74, -7.72, 14.16], [-5.78, -0.96, 14.75], [-7.47, -4.23, 14.83], [-7.53, -6.89, 16.09], [-3.54, -0.16, 16.29], [-5.14, -3.21, 16.1], [-5.78, -5.36, 17.72], [-7.84, -8.47, 18.27], [-7.24, -1.98, 17.82], [-1.84, -1.14, 7.54], [-3.68, -4.24, 7.58], [-12.88, -7.59, 8.06], [-3.68, -0.47, 9.45], [-1.85, -3.24, 9.5], [-3.68, -6.01, 9.57], [-14.72, -8.62, 10.93], [-3.68, -2.27, 11.42], [-12.88, -5.33, 11.48], [-12.94, -7.53, 14.51], [-1.9, -1.15, 14.35], [-3.45, -4.43, 14.53], [-4.12, -6.83, 16.13], [-5.78, -9.73, 16.3], [-1.65, -2.92, 16.41], [-12.93, -5.59, 17.75], [-15.29, -8.41, 18.32], [-3.64, -2.46, 18.22], [-2.31, -1.57, 30.9], [-9.42, -6.66, 30.2], [-8.63, -8.98, 29.28], [-2.33, -1.56, 28.43], [-9.43, -6.66, 27.59], [-8.64, -8.98, 26.72], [-2.33, -1.56, 25.87], [-9.44, -6.66, 24.98], [-8.65, -9.0, 24.12], [-2.34, -1.58, 23.28], [-9.42, -6.64, 22.4], [-8.63, -8.97, 21.52], [-2.42, -1.5, 20.78], [-4.8, -0.98, 19.91], [-7.04, -7.13, 30.9], [-8.63, -2.49, 30.2], [-7.84, -4.81, 29.28], [-7.06, -7.13, 28.43], [-8.64, -2.49, 27.59], [-7.85, -4.81, 26.72], [-7.06, -7.12, 25.87], [-8.65, -2.49, 24.99], [-7.87, -4.81, 24.11], [-7.09, -7.15, 23.3], [-8.68, -2.46, 22.42], [-7.84, -4.78, 21.47], [-7.09, -7.08, 20.78], [-9.44, -6.78, 19.79], [-9.41, -0.18, 30.9], [-5.48, -5.27, 30.2], [-4.69, -7.59, 29.28], [-9.42, -0.17, 28.43], [-5.48, -5.27, 27.59], [-4.7, -7.59, 26.72], [-9.43, -0.17, 25.87], [-5.5, -5.26, 25.05], [-4.7, -7.57, 24.11], [-9.45, -0.15, 23.29], [-5.54, -5.3, 22.64], [-4.72, -7.51, 21.48], [-9.31, -0.16, 20.79], [-6.13, -9.44, 19.84], [-14.14, -5.74, 30.9], [-4.69, -1.1, 30.2], [-3.9, -3.42, 29.28], [-14.15, -5.74, 28.43], [-4.7, -1.1, 27.59], [-3.91, -3.42, 26.72], [-14.16, -5.73, 25.87], [-4.7, -1.1, 25.0], [-3.93, -3.41, 24.11], [-14.15, -5.71, 23.29], [-4.7, -1.09, 22.46], [-4.02, -3.47, 21.46], [-14.08, -5.79, 20.72], [-5.44, -5.08, 20.2], [-10.98, -8.52, 30.9], [-12.57, -3.88, 30.2], [-11.78, -6.2, 29.28], [-11.0, -8.52, 28.43], [-12.58, -3.88, 27.59], [-11.79, -6.2, 26.72], [-11.01, -8.51, 25.87], [-12.59, -3.87, 24.97], [-11.79, -6.17, 24.12], [-11.02, -8.5, 23.36], [-12.6, -3.87, 22.36], [-11.8, -6.19, 21.52], [-11.0, -8.46, 20.94], [-13.25, -8.02, 19.79], [-10.19, -4.35, 30.9], [-6.26, -9.44, 30.2], [-11.0, -2.03, 29.28], [-10.21, -4.34, 28.43], [-6.27, -9.44, 27.59], [-11.0, -2.02, 26.72], [-10.22, -4.34, 25.87], [-6.27, -9.44, 24.98], [-11.01, -2.03, 24.09], [-10.22, -4.33, 23.26], [-6.27, -9.45, 22.41], [-11.03, -2.04, 21.4], [-10.29, -4.44, 20.68], [-12.77, -3.8, 19.71], [-6.25, -2.96, 30.9], [-13.36, -8.05, 30.2], [-7.05, -0.64, 29.28], [-6.27, -2.95, 28.43], [-13.37, -8.05, 27.59], [-7.06, -0.63, 26.72], [-6.28, -2.95, 25.87], [-13.37, -8.04, 24.98], [-7.08, -0.63, 24.14], [-6.31, -2.93, 23.3], [-13.4, -8.02, 22.42], [-7.05, -0.58, 21.57], [-6.39, -2.79, 20.78], [-8.72, -2.57, 19.82]], "largest_force_eV_per_A": 0.051}, "notes_on_the_results": {"warnings": ["In the joined cell, through much of the slab of NbTe₂, some distances between neighbours have changed by about 0.4 Å beyond any strain, so it may no longer have the structure that is named."]}, "run_times": ["structure search with the learned potential PET-MAD and D3 (152 atoms): 236 s on 16 vCPUs (AMD EPYC).", "r²SCAN+rVV10 relaxation of a slab in our DFT code, 5 runs (54 to 152 atoms): 68 to 1,024 s each on 16 vCPUs (Intel Xeon).", "r²SCAN+rVV10 single point of a slab in our DFT code, 5 runs (54 to 152 atoms): 149 to 864 s each on 16 vCPUs (Intel Xeon)."]}